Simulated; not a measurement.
{"formula": "Tl2PdBr2Cl2", "space_group": "Cmmm", "property": "electric field gradients and quadrupole couplings", "method": {"name": "r²SCAN+rVV10", "program": "dft", "known_error": "In our tests on 74 crystals, 83 quadrupole couplings of various elements lay typically 10% from the measured ones, and within 25% four times in five, though small ones can be far off."}, "notes": ["The gradients are for atoms at rest. Vzz is the tensor's principal value of largest size. A coupling is the size of eQVzz/h, for the isotope's tabulated quadrupole moment Q (Stone, IAEA, INDC(NDS)-0833, 2021).", "Spin–orbit coupling is left out, which can move the gradients at and beside Tl. In our tests it moved some heavy elements' by next to nothing, and Bi's in Bi₂Se₃ by over half.", "We haven't compared a gradient at Tl with measurement, so the known error doesn't cover it."], "caution": "Some of these results are doubtful; see the notes after them.", "values": {"sites": {"Tl": {"Vzz_1e21_V_per_m2": 3.5, "asymmetry": 0.93}, "Pd": {"Vzz_1e21_V_per_m2": null}, "Br": {"Vzz_1e21_V_per_m2": 33.9, "asymmetry": 0.06, "isotope": "79Br", "quadrupole_coupling_size_MHz": 253, "highest_NQR_line_MHz": 127}, "Cl": {"Vzz_1e21_V_per_m2": 15.6, "asymmetry": 0.15, "Vzz_axis": "along b (towards a neighbouring Pd)", "isotope": "35Cl", "quadrupole_coupling_size_MHz": 30.9, "highest_NQR_line_MHz": 15.5}}}, "structure": {"cell": {"a": 9.731, "b": 10.631, "c": 4.213}, "sites": [["Tl", "4e", 0.25, 0.25, 0], ["Pd", "2c", 0.5, 0, 0.5], ["Br", "4h", 0.2475, 0, 0.5], ["Cl", "4j", 0, 0.2825, 0.5]], "relaxed_in": "r²SCAN+rVV10", "starting_structure": "a calculated one, made by putting other elements into a structure from the Materials Project or the Crystallography Open Database and relaxing it with the learned potential PET-OMat"}, "ground_state": {"method": "r²SCAN+rVV10", "program": "dft", "energy_above_hull_meV_per_atom": 10, "magnetic_order": "none"}, "notes_on_the_results": {"notes": ["In 10²¹ V/m², Vzz comes out as −18.4 (asymmetry 0.01) at Pd. That isn't given as a value, since it's what is left of large parts that cancel, on which our codes have disagreed.", "By Löwdin's projections, Cl's p orbital along the axis of Vzz holds 1.64 electrons, and the two across it 1.86 each on average. These counts move charge from anions to cations, so they compare only between sites with like neighbours, and to about 0.03 electron. In our tests such counts followed large changes of a gradient, but not always those of about 10%.", "Where the asymmetry is near 1, Vzz's sign and axis say little.", "The remaining notes are on the crystal's structure and ground state.", "In our tests on compounds of Rh, Ir, Pd, Pt or Au with oxygen or a halogen, so narrow a gap in r²SCAN+rVV10 was typically 45 to 65% narrower than HSE06's, which may itself be too wide."]}, "run_times": {"this_property": ["r²SCAN+rVV10 single point with electric field gradients (7 atoms, 168 k-points): 10 s on 4 vCPUs (Intel Xeon).", "r²SCAN+rVV10 single point (7 atoms, 168 k-points): 9 s on 4 vCPUs (AMD EPYC).", "Together these used 76 vCPU-seconds."]}}